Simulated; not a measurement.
{"formula": "Mg2Ni3Si", "space_group": "R-3m", "property": "surface energy and work function", "of": {"face": "(0 1 -1 2)", "termination": "half a plane of NiSi, with Mg at 0.85 Å beneath it as cut"}, "method": {"name": "r²SCAN on a slab", "program": "dft", "known_error": "In our r²SCAN tests, work functions were 0.2 eV too low on average and up to 0.7 (37 faces of 16 crystals), and five elements' mean surface energies within 21% of measurement; compounds' are untested."}, "notes": ["The slab has no spin, so any moment that Ni would take up at the face is left out.", "The surface stress is rough: in our test on one face of a metal, it went from 0.8 to 1.9 N/m with the mesh and the thickness.", "The cut leaves half of one plane on each side, and a face that ends in a whole plane can have very different values.", "The cut breaks 30.5 Mg–Ni (2.69 to 2.83 Å), 13.1 Mg–Si (2.89 Å), 8.7 Mg–Mg (2.75 to 3.00 Å), 8.7 Ni–Ni (2.47 Å) and 8.7 Ni–Si (2.32 Å) bonds per nm², for the two new faces together.", "The slab is bare and stoichiometric. A learned potential (PET-OMat) chose its cut and starting positions, from which r²SCAN relaxed it. A reconstruction may have been missed, and no other thickness was tried."], "structure": {"cell": {"a": 4.949, "c": 10.97}, "sites": [["Mg", "6c", 0, 0, 0.3746], ["Ni", "9d", 0.5, 0, 0.5], ["Si", "3a", 0, 0, 0]], "relaxed_in": "r²SCAN", "starting_structure": "a calculated one from the Materials Project", "slab": {"atoms": 60, "thickness_A": 16.9, "surface_cell": {"a": 4.64, "b": 9.9, "gamma": 90.0}}}, "values": {"surface_energy_J_per_m2": 1.86, "work_function_eV": 4.2, "tensile_surface_stress_averaged_over_directions_N_per_m": 1.5, "outer_atoms_move_out_from_slab_middle_A": {"Ni": -0.12, "Si": -0.11}}, "ground_state": {"method": "r²SCAN", "program": "dft", "energy_above_hull_meV_per_atom": 0, "magnetic_order": "none"}, "notes_on_the_results": {"notes": ["Another cut of this face gives 1.9 J/m², as the mean of its two sides."]}, "run_times": {"this_property": ["The learned potential PET-OMat, first guess at the structure, which DFT may not use (6 atoms): 9 s on 4 vCPUs (AMD EPYC).", "The learned potential PET-OMat, screening and relaxations of candidate slabs, 3 runs (at most 112 atoms): from 28 s (1 face) to 2.5 min (12 faces) on 16 vCPUs, summing to 3.9 min.", "r²SCAN relaxation in a fixed cell, 6 runs (cell with vacuum): from 21 s (24 atoms, 64 k-points, 4 steps) to 2.0 min (60 atoms, 32 k-points, 4 steps) on 16 vCPUs (AMD EPYC), summing to 6.5 min.", "r²SCAN single point, 9 runs: from 26 s (24 atoms, 121 k-points, cell with vacuum) to 3.1 min (60 atoms, 72 k-points, cell with vacuum) on 16 vCPUs (AMD EPYC), summing to 12 min.", "r²SCAN single point, 3 runs (6 atoms): from 34 s (2,178 k-points) to 70 s (2,640 k-points) on 4 vCPUs (AMD EPYC), summing to 2.3 min.", "Together these used 6.2 vCPU-hours.", "These runs were for 6 cuts of its faces together."]}}